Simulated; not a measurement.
{"formula": "YRh4B4", "space_group": "P4_2/nmc", "property": "surface energy and work function", "of": {"face": "(0 0 1)", "termination": "half a plane of Y, with Rh2B2 at 1.10 Å beneath it as cut"}, "method": {"name": "r²SCAN on a slab", "program": "dft", "known_error": "In our r²SCAN tests, work functions were 0.2 eV too low on average and up to 0.7 (37 faces of 16 crystals), and five elements' mean surface energies within 21% of measurement; compounds' are untested."}, "notes": ["The surface stress is rough: in our test on one face of a metal, it went from 0.8 to 1.9 N/m with the mesh and the thickness.", "The cut leaves half of one plane on each side, and a face that ends in a whole plane can have very different values.", "The cut breaks 21.3 Y–B (3.02 to 3.13 Å), 21.3 Y–Rh (2.94 to 3.16 Å), 14.2 Rh–B (2.23 Å) and 14.2 Rh–Rh (2.85 Å) bonds per nm², for the two new faces together.", "The slab is bare and stoichiometric. A learned potential (PET-OMat) chose its cut and starting positions, from which r²SCAN relaxed it. A reconstruction may have been missed, and no other thickness was tried.", "The remaining notes are on the crystal's structure and ground state.", "A real form can lie above another if it is made at high pressure or temperature. DFT can also misrank two forms, as r²SCAN puts rutile above anatase, and hcp Co above bcc."], "caution": "The crystal's structure or ground state is in some doubt; see the notes after the results.", "values": {"surface_energy_J_per_m2": 1.78, "work_function_eV": 3.53, "tensile_surface_stress_averaged_over_directions_N_per_m": 2.0, "outer_atoms_move_out_from_slab_middle_A": {"Y": -0.26}}, "structure": {"origin_choice": 2, "cell": {"a": 5.309, "c": 7.416}, "sites": [["Y", "2a", 0.75, 0.25, 0.75], ["Rh", "8g", 0.25, 0.5016, 0.6047], ["B", "8g", 0.25, 0.0799, 0.9003]], "relaxed_in": "r²SCAN", "starting_structure": "a measured one from the Crystallography Open Database", "slab": {"atoms": 72, "thickness_A": 14.8, "surface_cell": {"a": 7.51, "b": 7.51, "gamma": 90.0}}}, "ground_state": {"method": "r²SCAN", "program": "dft", "energy_above_hull_meV_per_atom": 19, "magnetic_order": "none"}, "notes_on_the_results": {"notes": ["Another cut of this face gives 1.75 J/m², as the mean of its two sides.", "The remaining notes are on the crystal's structure and ground state.", "Another structure of this formula, one built by analogy with a form of YIr₄B₄, in space group P4_2/n, lies 13 meV per atom below the crystal."]}, "run_times": {"this_property": ["The learned potential PET-OMat, first guess at the structure, which DFT may not use (18 atoms): 10 s on 4 vCPUs (AMD EPYC).", "The learned potential PET-OMat, screening and relaxations of candidate slabs, 4 runs: from 86 s (at most 112 atoms, 1 face) to 4.5 min (at most 112 atoms, 12 faces) on 16 vCPUs (AMD EPYC), summing to 10 min.", "r²SCAN relaxation in a fixed cell, 6 runs (cell with vacuum): from 38 s (36 atoms, 35 k-points, 7 steps) to 74 s (72 atoms, 21 k-points, 6 steps) on 16 vCPUs (AMD EPYC), summing to 5.1 min.", "r²SCAN single point, 11 runs: from 13 s (18 atoms, 1,089 k-points) to 83 s (72 atoms, 44 k-points, cell with vacuum) on 16 vCPUs (AMD EPYC), summing to 8.3 min.", "Together these used 6.3 vCPU-hours.", "These runs were for 6 cuts of its faces together."]}}